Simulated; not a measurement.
{"formula": "Sc3Cu2Ge4", "space_group": "C2/m", "property": "plasma frequency and Fermi velocity", "method": {"name": "r²SCAN", "program": "The DFT code and BoltzTraP2 26.3.1", "known_error": "In our tests on 28 metals, its plasma frequencies missed the measured ones by 13% in the median and were mostly too high, most of all in the magnets Fe and FeSn, at 1.7 and 2.6 times the measured."}, "notes": ["BoltzTraP2 interpolated the bands from 1014 irreducible k-points. The sums over the Fermi surface are at 300 K, without spin–orbit coupling. The plasma frequency is Drude's, unscreened. All electrons are taken to have one mean free path λ, which isn't calculated. Correlations that make electrons heavier are left out."], "structure": {"cell": {"a": 10.361, "b": 4, "c": 7.767, "beta": 107.92}, "sites": [["Sc", "2a", 0, 0, 0], ["Sc", "4i", 0.3738, 0, 0.306], ["Cu", "4i", 0.305, 0, 0.6242], ["Ge", "4i", 0.0726, 0, 0.3906], ["Ge", "4i", 0.2959, 0, 0.9296]], "relaxed_in": "r²SCAN", "starting_structure": "a calculated one from the Alexandria database"}, "values": {"plasma_frequency_eV": 3.16, "rms_fermi_velocity_1e5_m_per_s": 4.92, "resistivity_times_mean_free_path_1e-16_ohm_m2": 25.2, "lowest_plasma_frequency_eV": 2.67, "highest_plasma_frequency_eV": 3.46, "resistivity_times_mean_free_path_along_best_axis_1e-16_ohm_m2": 22.0, "resistivity_times_mean_free_path_along_worst_axis_1e-16_ohm_m2": 34.1}, "ground_state": {"method": "r²SCAN", "program": "dft", "energy_above_hull_meV_per_atom": 39, "magnetic_order": "none"}, "notes_on_the_results": {"notes": ["The plasma frequency is 3.46 eV along b, 3.30 along a and 2.67 normal to the ab plane, with a root mean square of 3.16. On their own k-mesh, these sums have 0.27 states per eV and atom at the Fermi level.", "The resistivity times λ is 22.0 × 10⁻¹⁶ Ω m² along b, 22.6 at 5° from the normal to the bc plane and 34.1 at 5° from c, with a harmonic mean of 25.2."]}, "run_times": {"this_property": ["r²SCAN single point with band energies, 5 runs (9 atoms, 288 k-points): from 8 s (bands at 134 k-points) to 32 s (bands at 1,014 k-points) on 16 vCPUs (AMD EPYC), summing to 91 s.", "BoltzTraP2, band interpolation and Boltzmann transport, 3 runs (9 atoms, 5 bands): from 3 s (134 irreducible k-points) to 8 s (1,014 irreducible k-points) on 4 vCPUs (AMD EPYC), summing to 14 s.", "Together these used 25 vCPU-minutes."]}}